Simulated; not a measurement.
{"formula": "BaAu2Al", "space_group": "Pnma", "property": "surface energy and work function", "of": {"face": "(1 0 0)", "termination": "Al, with Ba at 0.91 Å beneath it as cut"}, "method": {"name": "r²SCAN on a slab", "program": "dft", "known_error": "In our r²SCAN tests, work functions were 0.2 eV too low on average and up to 0.7 (37 faces of 16 crystals), and five elements' mean surface energies within 21% of measurement; compounds' are untested."}, "notes": ["The surface stress is rough: in our test on one face of a metal, it went from 0.8 to 1.9 N/m with the mesh and the thickness.", "The cut breaks 11.7 Ba–Au (3.42 to 3.65 Å), 7.8 Au–Al (2.57 to 2.59 Å) and 7.8 Ba–Al (3.78 Å) bonds per nm², for the two new faces together.", "The slab is bare and stoichiometric. A learned potential (PET-OMat) chose its cut and starting positions, from which r²SCAN relaxed it. A reconstruction may have been missed, and no other thickness was tried.", "The values leave out spin–orbit coupling."], "structure": {"cell": {"a": 7.766, "b": 4.652, "c": 11.054}, "sites": [["Ba", "4c", 0.1462, 0.25, 0.129], ["Au", "4c", 0.1592, 0.25, 0.7992], ["Au", "4c", 0.1829, 0.25, 0.4266], ["Al", "4c", 0.4714, 0.25, 0.894]], "relaxed_in": "r²SCAN", "starting_structure": "a guess, made by putting other elements into another crystal's structure, and relaxing or resizing it with learned potentials", "slab": {"atoms": 32, "thickness_A": 15.5, "surface_cell": {"a": 4.65, "b": 11.05, "gamma": 90.0}}}, "values": {"surface_energy_J_per_m2": 0.96, "work_function_eV": 3.43, "tensile_surface_stress_averaged_over_directions_N_per_m": -0.1, "outer_atoms_move_out_from_slab_middle_A": {"Al": -0.18}}, "ground_state": {"method": "r²SCAN", "program": "dft", "energy_above_hull_meV_per_atom": 2, "magnetic_order": "none"}, "notes_on_the_results": {"notes": ["Another cut of this face gives 0.88 J/m²."]}, "run_times": {"this_property": ["The learned potential PET-OMat, first guess at the structure, which DFT may not use (16 atoms): 7 s on 4 vCPUs (Intel Xeon).", "The learned potential PET-OMat, screening and relaxations of candidate slabs, 3 runs (at most 112 atoms): from 40 s (1 face) to 4.4 min (15 faces) on 16 vCPUs, summing to 5.8 min.", "r²SCAN relaxation in a fixed cell, 5 runs (cell with vacuum): from 32 s (16 atoms, 40 k-points, 4 steps) to 2.3 min (32 atoms, 32 k-points, 5 steps) on 16 vCPUs (Intel Xeon), summing to 7.5 min.", "r²SCAN single point, 8 runs: from 25 s (16 atoms, 84 k-points, cell with vacuum) to 1.7 min (32 atoms, 48 k-points, cell with vacuum) on 16 vCPUs, summing to 6.6 min.", "Together these used 5.3 vCPU-hours.", "These runs were for 5 cuts of its faces together."]}}